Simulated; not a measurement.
{"formula": "GaAl3As4", "space_group": "P-43m", "property": "barrier to an ion's migration", "of": {"ion": "Al", "charge": 3, "mechanism": "interstitial", "path": "the easiest"}, "method": {"name": "r²SCAN in a supercell, on paths from nudged elastic bands in the learned potential PET-MAD", "program": "The DFT code, with UPET 0.3.1 and ASE 3.30 for the paths", "known_error": "For insulators' own interstitials we have compared only four barriers with measurements, and plain r²SCAN was 0.2 to 0.4 eV too low for F in three fluorites, and 0.06 for Ag in AgBr; the highest of those barriers is about 1.0 eV."}, "notes": ["The barrier is the least energy, above the lowest form of one isolated interstitial, at which the hops that were found join into an endless path. The energy to make the interstitial, its binding to other defects, and zero-point motion are left out.", "The supercell has 64 atoms and repeats every 11.4 Å, with the crystal's lattice held. The interstitial is made by adding Al³⁺, against a uniform background charge, so no polaron goes with it. A real interstitial may take a lower charge than that.", "The potential's own values, the hops' lengths and the size corrections come from structures that the learned potential PET-MAD relaxed and DFT didn't. The potential was trained on r²SCAN, and has no notion of charge.", "Each energy has its own size correction, for the strain between the defect and its periodic copies, which the potential finds in a cell of 256 atoms.", "The search follows a limited number of forms and hops, and can miss a lower path.", "Fixed settings of the search for hops, unless a run says otherwise: BFGS relaxes the defect's forms to 0.015 eV/Å or for 150 steps, whichever comes first. A band starts with 5 to 9 images between its ends, and has springs of 1 eV/Å² and the improved tangent. FIRE moves it to 0.3 eV/Å or for 25 steps, and then, with its top image climbing and looser limits for the others, to 0.04 eV/Å or for 80 steps. A band that passes a resting place is split there. A top image that hasn't settled is then moved on its own, by BFGS. A hop is given up if its ends relax to other places, if over 0.12 eV/Å is left on its top image, or if an atom jumps over 2.2 Å between images. In a larger cell BFGS relaxes each form and saddle to 0.01 eV/Å or for 110 steps, with a saddle kept from moving along its band. Any band still running 120 minutes into the search is stopped, and so is any relaxation at 180 minutes.", "Fixed settings of DFT's correction of a hop: it takes up to 10 quasi-Newton steps, which start from the potential's force constants and move no atom over 0.2 Å. They end once the next is predicted to change the energy by under 0.02 eV, or 0.06 after the last that is allowed, and that change is added. A saddle whose first forces reach 0.15 eV/Å (rms) is also tested by a step off it, if any step is left.", "The remaining notes are on the crystal's structure and ground state.", "The gap in r²SCAN is typically 20 to 30% too narrow, by our tests."], "values": {"barrier_eV": 1.14, "path_crosses_the_crystal": "in all three directions", "hops_calculated_in_DFT": [{"between": "form B and form C", "length_Å": 2.42, "direction": "along ⟨111⟩", "saddle_above_the_lowest_form_eV": 1.14}], "neighbours_of_the_moving_ion": {"at_the_limiting_saddle": "3 As at 2.44 Å, 1 Ga at 2.61 Å and 2 Al at 2.66 Å", "nearest_other_atom_there": "Al at 3.44 Å", "nearest_As_there_had_they_not_moved": "2.39 to 2.45 Å"}, "size_correction_in_the_barrier_eV": -0.01, "by_the_learned_potential_alone": {"barrier_eV": 1.05, "energies_along_the_limiting_hop_without_size_correction_eV": [0.19, 0.42, 0.9, 1.06, 0.82, 0.43, 0.31], "limiting_hop_bows_by_Å": 0.0}}, "structure": {"cell": {"a": 5.677}, "sites": [["Ga", "1a", 0, 0, 0], ["Al", "3c", 0, 0.5, 0.5], ["As", "4e", 0.2504, 0.2504, 0.2504]], "relaxed_in": "r²SCAN", "starting_structure": "an ordered model of a disordered alloy, made by putting other elements into a structure from the Materials Project or the Crystallography Open Database and relaxing it with the learned potential PET-OMat"}, "ground_state": {"method": "r²SCAN", "program": "dft", "energy_above_hull_meV_per_atom": 3, "magnetic_order": "none"}, "notes_on_the_results": {"notes": ["As the potential relaxes it, without DFT, the interstitial can rest in several forms. Form A is at (0.50, 0.50, 0.50), with 4 As at 2.49 Å and 6 Al at 2.94 Å. Form B, which is 0.17 eV higher, is at (0.00, 0.00, 0.50), with 4 As at 2.48 Å, 4 Al at 2.95 Å and 2 Ga at 2.99 Å. Form C, which is 0.39 eV higher, is at (0.24, 0.24, 0.76), with 1 Ga at 2.59 Å and 3 Al at 2.64 Å.", "On the potential's interstitial and saddle, r²SCAN found forces of 0.19 eV/Å (rms). Relaxing them in r²SCAN moved atoms by up to 0.33 Å. That took 1 step for the interstitial and 2 steps for the saddle.", "In the supercell the potential has 1.06 eV for the saddle that limits its own easiest path, and on the same structures, with no atom moved, a second potential, PET-OMat, has 1.11 eV."]}, "run_times": {"this_property": ["The learned potential PET-MAD, relaxations and nudged elastic bands for an interstitial's hops (65 atoms, at least 2 paths, minima and saddles relaxed again with 257 atoms): 70 s on 16 vCPUs (Intel Xeon).", "The learned potential PET-MAD, finite-difference Hessian to precondition DFT's steps, 2 runs (65 atoms): 46 to 49 s each on 4 vCPUs (AMD EPYC).", "r²SCAN single point, 6 runs (65 atoms, 1 k-point, charged cell): 18 to 31 s each on 4 vCPUs (AMD EPYC), summing to 2.4 min.", "Together these used 35 vCPU-minutes."]}}